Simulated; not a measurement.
{"formula": "TlCu2Br3", "space_group": "Cmcm", "property": "band gap", "method": {"name": "HSE06, without phonons or spin–orbit coupling, but for the values that name the coupling", "program": "dft", "known_error": "In our tests on ten halides of Tl or Pb, HSE06 without spin–orbit coupling missed the measured gap by 0.3 eV on average, either way."}, "notes": ["HSE06's band edges were sought on its k-mesh, at points where the ground state's bands lie at or near their edges, and where its own levels pointed to a narrower gap. So a place that symmetry doesn't fix is usually taken from those bands, and is only rough.", "The change that spin–orbit coupling makes to the gap is from HSE06 made self-consistent with it.", "In our tests on five halides of Tl or Pb, HSE06's gap with the coupling was 0.4 to 1.0 eV narrower than the measured one.", "Coordinates of k are in the reciprocal axes of the conventional cell.", "The remaining notes are on the crystal's structure and ground state.", "r²SCAN binds monovalent Cu in halides too weakly against divalent Cu and the metal, by 0.3 to 0.5 eV for each Cu atom in our tests against measurement. So it makes the real CuCl, CuBr and CuI unstable, and halides with less Cu too stable."], "structure": {"cell": {"a": 9.803, "b": 12.402, "c": 5.135}, "sites": [["Tl", "4c", 0, 0.2015, 0.25], ["Cu", "8e", 0.3248, 0, 0], ["Br", "4c", 0, 0.6126, 0.25], ["Br", "8g", 0.2053, 0.8661, 0.25]], "relaxed_in": "r²SCAN+rVV10", "starting_structure": "a calculated one, made by putting other elements into a structure from the Materials Project or the Crystallography Open Database and relaxing it with the learned potential PET-OMat"}, "values": {"band_gap_eV": 3.17, "gap_type": "indirect", "valence_top_at": "near k = (0, 0, 0.31)", "conduction_bottom_at": "zone-boundary point k = (0, 1, 0)", "least_direct_gap_eV": 3.33, "least_direct_gap_at": "near k = (0, 0, 0.31)", "band_gap_with_spin_orbit_eV": 2.93, "least_direct_gap_with_spin_orbit_eV": 3.13}, "ground_state": {"method": "r²SCAN+rVV10", "program": "dft", "energy_above_hull_meV_per_atom": 28, "band_gap_eV": 2.06, "band_gap_with_spin_orbit_eV": 1.85, "magnetic_order": "none"}, "run_times": {"this_property": ["HSE06 single point with band energies, 2 runs (12 atoms): 19 s (16 k-points, bands at 2 k-points) and 29 s (45 k-points, bands at 7 k-points) on 16 vCPUs (Intel Xeon).", "HSE06+SOC single point with band energies (12 atoms, 16 k-points, bands at 2 k-points): 2.1 min on 16 vCPUs (Intel Xeon).", "Together these used 46 vCPU-minutes."]}}